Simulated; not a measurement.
{"material": "amorphous Ti₆₀Al₃₁Hf₉ oxide", "family": "amorphous high-κ oxides", "design": {"base": "Ti", "second": "Hf", "second_percent": 9, "third": "Al", "third_percent": 31, "fourth": null, "fourth_percent": 0, "nitrogen": 0}, "nominal_atomic_percent": {"Al": 10.9, "Hf": 3.16, "O": 64.85, "Ti": 21.09}, "method": "One cell of this glass, which learned potentials quenched from the melt and DFT then relaxed. One cell's values scatter about the glass's. Springs kept the hot anions from pairing. So fast a quench leaves more disorder than a real glass has, and the composition may really crystallise or unmix. VASP then calculated the cells in r²SCAN+rVV10 at one k-point, without spin. A cell counts as relaxed if no force is over 0.15 eV/Å. A learned potential proposes how the ions follow a strain or a field, and directions in which it slides are pinned. That can leave one cell's modulus a fifth too high. The moduli are Voigt's averages, an upper bound. Neighbours are counted within 1.32 times the cation's usual distance to its three nearest anions, and their means are over the cations. The mean bond length averages each kind of bond's median. The formation energy is from the elements' crystals and molecules, whose runs had their own cutoff and k-meshes, with no correction. The electrons' responses are plain r²SCAN's. The spectrum is of independent electrons on a finer mesh, with the empty bands raised by HSE06's shift. Tauc's line is fitted where α is 30,000 to 200,000 per cm, and no gap is given where it ends well below the cells' lowest transitions. The index is at 633 nm, from ε∞ in a finite field, with that spectrum's dispersion.", "check_against_measurements": {"summary": "Against measurements on dense films and bulk glasses of oxides and oxynitrides, this method's mean error, and its root-mean-square error in a change, were: density 1% low and 5% (45 cases); Young's modulus 18% low and 21% (29 cases); index 1% high and 3% (34 cases); dielectric constant κ 3% low and 37% (76 cases); Tauc gap 13% low and 23% (31 cases, and 1 with no value). Over amorphous materials of all sorts, they were 1% high and 2% for 50 bond lengths, and 1% high and 13% for 53 coordination numbers. No formation energy or thermal conductivity was compared.", "properties": {"density": {"bar": "met", "least_change_taken_as_resolved": "12%"}, "Young's modulus": {"bar": "missed, with an error in a change of 21% (23% among films), against a bar of 11% and 64% for predicting no change", "least_change_taken_as_resolved": "26%"}, "refractive index": {"bar": "missed, with an error in a change of 4.1% among films, against a bar of 3.5% and 19% for predicting no change", "least_change_taken_as_resolved": "7%"}, "dielectric constant κ": {"bar": "missed, with an error in a change of 37% (45% among films), against a bar of 15% and 90% for predicting no change", "least_change_taken_as_resolved": "57%"}, "Tauc gap": {"bar": "missed, with an error in a change of 23%, against a bar of 9% and 39% for predicting no change", "least_change_taken_as_resolved": "26%"}, "mean bond length": {"bar": "missed, with an error in a change of 2.7% among films, against a bar of 2% and 22% for predicting no change", "least_change_taken_as_resolved": "4%"}, "mean coordination number": {"bar": "missed, with an error in a change of 13% (15% among films), against a bar of 10% and 69% for predicting no change", "least_change_taken_as_resolved": "17%"}}}, "atoms_in_the_cell": {"Al": 12, "Hf": 3, "O": 66, "Ti": 21}, "density_g_per_cm3": 4.115, "youngs_modulus_gpa": 139.987, "mean_coordination": 5.306, "mean_bond_length_angstrom": 1.924, "formation_energy_ev_per_atom": -3.306, "static_dielectric_constant": 17.605, "refractive_index": 2.123, "tauc_gap_ev": 4.196, "bulk_modulus_gpa": 114.945, "shear_modulus_gpa": 53.965, "electronic_dielectric_constant": 4.302, "hse06_gap_between_levels_at_gamma_ev": 4.091, "failures": [], "structure_from_the_learned_potential": {"cubic_cell_side_angstrom": 10.561, "positions_angstrom": {"Al": [[9.012, 6.425, 10.321], [9.277, 7.045, 7.098], [8.552, 1.302, 7.911], [8.506, 5.389, 4.565], [4.733, 8.586, 7.385], [2.531, 2.716, 2.971], [2.322, 7.481, 1.157], [5.708, 1.838, 1.712], [8.282, 2.78, 2.632], [6.272, 0.506, 6.08], [9.763, 3.519, 10.144], [7.98, 8.881, 8.384]], "Hf": [[10.483, 2.427, 4.971], [0.17, 4.699, 2.317], [10.439, 7.866, 2.733]], "O": [[6.927, 6.309, 2.289], [7.465, 10.295, 5.029], [9.585, 3.192, 1.411], [7.673, 9.871, 9.877], [0.655, 2.89, 9.273], [1.246, 8.208, 4.304], [1.482, 10.423, 8.618], [5.451, 0.328, 2.545], [0.289, 7.941, 6.898], [4.417, 5.363, 1.366], [3.176, 7.559, 7.405], [2.849, 4.353, 9.635], [4.041, 2.481, 1.817], [6.194, 8.478, 8.537], [1.186, 6.46, 2.031], [6.665, 3.355, 8.175], [6.979, 5.68, 7.568], [2.179, 1.015, 0.531], [6.81, 0.888, 7.728], [9.041, 7.634, 1.122], [2.216, 9.524, 6.093], [8.786, 1.935, 9.541], [5.798, 8.325, 3.43], [4.799, 6.084, 9.029], [3.55, 3.205, 4.312], [1.543, 2.858, 6.416], [1.964, 3.821, 1.681], [8.065, 8.27, 6.655], [9.057, 1.516, 3.697], [9.085, 4.412, 8.698], [10.501, 9.924, 3.252], [7.441, 1.909, 1.259], [10.167, 5.214, 0.281], [7.914, 10.069, 1.963], [5.293, 3.484, 10.18], [5.99, 8.489, 0.904], [2.34, 7.064, 10.044], [9.131, 3.868, 3.83], [4.412, 4.44, 6.344], [3.901, 9.684, 0.441], [4.217, 9.838, 8.6], [7.388, 5.708, 10.347], [9.32, 10.235, 7.85], [9.75, 6.138, 3.491], [7.069, 4.21, 5.414], [9.031, 7.425, 8.837], [1.129, 3.839, 4.094], [5.323, 7.366, 6.157], [9.305, 5.503, 6.221], [8.495, 8.355, 3.68], [7.231, 6.581, 4.925], [5.496, 1.907, 5.533], [5.345, 9.629, 6.082], [6.451, 2.992, 3.056], [2.938, 10.07, 3.207], [0.294, 0.474, 5.708], [3.543, 1.927, 8.657], [1.244, 8.898, 1.335], [5.615, 0.95, 10.312], [1.341, 1.407, 3.366], [9.078, 2.469, 6.634], [10.133, 0.451, 0.793], [3.679, 7.618, 2.256], [2.007, 5.035, 7.475], [5.039, 5.38, 4.132], [2.32, 6.036, 5.118]], "Ti": [[1.911, 7.566, 5.991], [2.974, 0.275, 9.593], [5.837, 5.66, 6.04], [6.241, 5.013, 9.256], [1.083, 0.156, 1.663], [0.511, 9.922, 7.203], [6.754, 8.37, 5.19], [3.023, 6.114, 8.745], [8.415, 0.647, 0.34], [5.638, 9.543, 9.996], [3.625, 3.965, 0.707], [4.49, 9.446, 2.292], [1.596, 10.076, 4.416], [8.624, 10.295, 3.573], [8.217, 4.164, 7.212], [5.467, 3.358, 4.572], [2.607, 4.319, 5.604], [7.423, 8.023, 2.037], [5.132, 6.432, 2.718], [5.462, 2.106, 8.896], [1.998, 3.263, 8.289]]}}, "structure_relaxed_by_dft": {"cubic_cell_side_angstrom": 10.563, "positions_angstrom": {"Al": [[9.01, 6.443, 10.342], [9.284, 7.044, 7.12], [8.566, 1.289, 7.916], [8.512, 5.385, 4.571], [4.741, 8.577, 7.39], [2.533, 2.728, 2.971], [2.316, 7.481, 1.156], [5.704, 1.828, 1.745], [8.283, 2.77, 2.636], [6.268, 0.516, 6.089], [9.76, 3.512, 10.149], [7.99, 8.898, 8.389]], "Hf": [[10.495, 2.423, 4.968], [0.161, 4.7, 2.31], [10.44, 7.865, 2.746]], "O": [[6.91, 6.308, 2.263], [7.453, 10.317, 5.022], [9.58, 3.185, 1.409], [7.675, 9.89, 9.883], [0.662, 2.889, 9.284], [1.201, 8.209, 4.338], [1.495, 10.446, 8.607], [5.434, 0.322, 2.57], [0.295, 7.933, 6.93], [4.402, 5.344, 1.359], [3.187, 7.559, 7.396], [2.849, 4.369, 9.607], [4.048, 2.493, 1.819], [6.203, 8.494, 8.541], [1.184, 6.457, 2.031], [6.662, 3.362, 8.157], [6.993, 5.682, 7.562], [2.196, 1.009, 0.541], [6.83, 0.872, 7.733], [9.037, 7.647, 1.137], [2.222, 9.505, 6.097], [8.784, 1.939, 9.545], [5.809, 8.319, 3.433], [4.801, 6.096, 9.006], [3.551, 3.215, 4.314], [1.526, 2.879, 6.411], [1.955, 3.807, 1.665], [8.071, 8.265, 6.659], [9.082, 1.512, 3.687], [9.087, 4.4, 8.7], [10.509, 9.934, 3.243], [7.421, 1.914, 1.258], [10.159, 5.217, 0.281], [7.921, 10.076, 1.972], [5.282, 3.499, 10.148], [5.996, 8.517, 0.918], [2.346, 7.086, 10.039], [9.134, 3.861, 3.836], [4.406, 4.454, 6.34], [3.907, 9.675, 0.435], [4.206, 9.827, 8.602], [7.39, 5.718, 10.343], [9.328, 10.224, 7.853], [9.743, 6.133, 3.489], [7.074, 4.195, 5.426], [9.026, 7.432, 8.854], [1.137, 3.85, 4.087], [5.349, 7.368, 6.16], [9.305, 5.51, 6.225], [8.498, 8.367, 3.691], [7.225, 6.568, 4.91], [5.447, 1.916, 5.606], [5.362, 9.626, 6.09], [6.463, 2.957, 3.101], [2.915, 10.033, 3.18], [0.299, 0.463, 5.708], [3.536, 1.949, 8.648], [1.237, 8.892, 1.336], [5.58, 0.959, 10.308], [1.359, 1.414, 3.377], [9.086, 2.455, 6.635], [10.142, 0.443, 0.785], [3.685, 7.61, 2.243], [1.994, 5.064, 7.447], [5.06, 5.354, 4.124], [2.371, 6.064, 5.075]], "Ti": [[1.91, 7.545, 5.998], [2.99, 0.303, 9.594], [5.844, 5.654, 6.031], [6.243, 5.027, 9.241], [1.089, 0.148, 1.674], [0.527, 9.91, 7.208], [6.764, 8.378, 5.202], [3.02, 6.13, 8.739], [8.42, 0.648, 0.351], [5.627, 9.556, 9.995], [3.606, 3.952, 0.69], [4.497, 9.428, 2.288], [1.601, 10.071, 4.422], [8.635, 10.3, 3.581], [8.232, 4.16, 7.209], [5.458, 3.344, 4.598], [2.588, 4.339, 5.583], [7.418, 8.036, 2.052], [5.133, 6.411, 2.711], [5.468, 2.125, 8.884], [1.99, 3.276, 8.277]]}}, "run_times": ["melt and quench on the learned potential PET-MAD-S 1.6 (with VASP's single points, to correct its pressure), 6 runs (97 to 102 atoms): 3,142 to 4,219 s each on 4 vCPUs (Intel Xeon).", "r²SCAN+rVV10 relaxation in VASP, 6 runs (97 to 102 atoms): 366 to 2,644 s each on 16 vCPUs (AMD EPYC).", "r²SCAN response to a field in VASP, 4 runs (97 to 102 atoms): 1,403 to 1,726 s each on 16 vCPUs (AMD EPYC).", "r²SCAN+rVV10 force constants in VASP, 4 runs (97 to 102 atoms): 705 to 1,036 s each on 16 vCPUs (AMD EPYC, Intel Xeon).", "r²SCAN+rVV10 elastic constants in VASP, 6 runs (97 to 102 atoms): 1,034 to 2,030 s each on 16 vCPUs (AMD EPYC).", "HSE06 levels in VASP, 4 runs (97 to 102 atoms): 170 to 278 s each on 16 vCPUs (AMD EPYC).", "r²SCAN optical spectrum in VASP, 4 runs (97 to 102 atoms): 388 to 1,734 s each on 16 vCPUs (AMD EPYC, Intel Xeon)."]}